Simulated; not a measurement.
{"formula": "BaVF4", "space_group": "Cmcm", "property": "Raman spectrum", "method": {"name": "harmonic modes at Γ, from force constants by displacements in r²SCAN+U, and Raman tensors by perturbation theory in PBEsol, with Placzek's formula for a powder's areas at 532 nm and 300 K, off resonance", "program": "The DFT code, with our own scripts for the modes, their symmetries and their areas", "known_error": "In our tests on 11 magnets with a gap, ten of them with a U, half of 62 measured Raman lines were met within 1.2%, and nine in ten within 3.8%; none of those crystals had an imaginary mode at Γ."}, "notes": ["Strongest means of largest area. Widths aren't calculated, and a narrow line may stand taller.", "At third order the DFT code takes a magnet only in a GGA without a U, whose gap is usually far too narrow, and the response may then be several times too large. So the lines' areas, the permittivity and any longitudinal frequency are unsettled, and nothing that rests on them counts as a value.", "Only a few kinds of bond are examined in naming a mode's motion, so it may also stretch others.", "The magnetic order has less symmetry than the atoms, and the modes are averaged over its domains, so any splitting that it causes is left out.", "Scattering by magnons is left out.", "The remaining notes are on the crystal's structure and ground state.", "In our tests on five chlorides and bromides, the gap in r²SCAN with a U was up to 1.5 eV too narrow. We have tested no fluoride, whose gap may be several eV too narrow.", "r²SCAN+U can choose the wrong magnetic order, or give one to a crystal that really has none."], "caution": "Some of these results are doubtful; see the notes after them.", "structure": {"cell": {"a": 4.235, "b": 14.64, "c": 5.887}, "sites": [["Ba", "4c", 0, 0.3518, 0.25], ["V", "4c", 0, 0.0956, 0.25], ["F", "4a", 0, 0, 0], ["F", "4c", 0, 0.5924, 0.25], ["F", "8f", 0, 0.1912, 0.5033]], "relaxed_in": "r²SCAN+U (U = 1 eV on V)", "starting_structure": "a calculated one from the Alexandria database"}, "values": {"lines_allowed_by_symmetry": 15, "strongest_line_cm-1": null, "strongest_line_percent_of_area": null, "strongest_line_efficiency_1e-9_per_cm_per_sr": null, "total_efficiency_1e-9_per_cm_per_sr": null, "lines": [{"frequency_cm-1": 75, "symmetry": "B1g", "area_percent_of_strongest": null, "kinetic_energy_and_motion": "Ba 86%"}, {"frequency_cm-1": 79, "symmetry": "Ag", "area_percent_of_strongest": null, "kinetic_energy_and_motion": "Ba 95%"}, {"frequency_cm-1": 80, "symmetry": "B3g", "area_percent_of_strongest": null, "kinetic_energy_and_motion": "Ba 85%"}, {"frequency_cm-1": 139, "symmetry": "B3g", "area_percent_of_strongest": null, "kinetic_energy_and_motion": "F 86%"}, {"frequency_cm-1": 140, "symmetry": "B1g", "area_percent_of_strongest": null, "kinetic_energy_and_motion": "V 65%, F 24%"}, {"frequency_cm-1": 155, "symmetry": "Ag", "area_percent_of_strongest": null, "kinetic_energy_and_motion": "F 82%, V 16%"}, {"frequency_cm-1": 201, "symmetry": "B3g", "area_percent_of_strongest": null, "kinetic_energy_and_motion": "F 86%"}, {"frequency_cm-1": 237, "symmetry": "Ag", "area_percent_of_strongest": null, "kinetic_energy_and_motion": "F 77%, V 22%"}, {"frequency_cm-1": 271, "symmetry": "B3g", "area_percent_of_strongest": null, "kinetic_energy_and_motion": "F 63%, V 36%"}, {"frequency_cm-1": 275, "symmetry": "Ag", "area_percent_of_strongest": null, "kinetic_energy_and_motion": "F 69%, V 29%"}, {"frequency_cm-1": 285, "symmetry": "B2g", "area_percent_of_strongest": null, "kinetic_energy_and_motion": "F 100%"}, {"frequency_cm-1": 285, "symmetry": "B1g", "area_percent_of_strongest": null, "kinetic_energy_and_motion": "F 95%"}, {"frequency_cm-1": 409, "symmetry": "B1g", "area_percent_of_strongest": null, "kinetic_energy_and_motion": "F 74%, V 26%; stretches V–F"}, {"frequency_cm-1": 432, "symmetry": "B3g", "area_percent_of_strongest": null, "kinetic_energy_and_motion": "F 52%, V 48%; stretches V–F"}, {"frequency_cm-1": 463, "symmetry": "Ag", "area_percent_of_strongest": null, "kinetic_energy_and_motion": "F 67%, V 33%; stretches V–F"}], "optical_modes_by_where_symmetry_allows_them": {"Raman": "5Ag + 4B1g + B2g + 5B3g", "infrared": "6B1u + 6B2u + 4B3u", "neither Raman nor infrared": "2Au"}, "mean_electronic_permittivity_in_PBEsol": null}, "ground_state": {"method": "r²SCAN+U", "program": "dft", "energy_above_hull_meV_per_atom": 21, "magnetic_order": "antiferromagnetic"}, "notes_on_the_results": {"notes": ["By the unsettled areas, the line of largest area, at 275 cm⁻¹ and of symmetry Ag, has an efficiency of 50.5 × 10⁻⁹ per cm and steradian, and 39% of the area of all the lines. Together, they have 128 × 10⁻⁹ per cm and steradian.", "In the vibration at 275 cm⁻¹, with the largest move of an atom taken as 0.1 Å, the first-order changes of length include 0.00 to +0.04 Å for V–F (2.03 to 2.12 Å long, and changing most at 2.03) and −0.06 to +0.06 Å for Ba–F (2.64 to 3.05 Å long, and changing most at 2.64).", "For the three strongest lines by the unsettled areas, the sites with at least 15% of the kinetic energy are: F3 (60%) and V (29%) in the Ag line at 275 cm⁻¹; Ba (95%) in the Ag line at 79 cm⁻¹; F3 (54%) and V (36%) in the B3g line at 271 cm⁻¹. An element's sites are numbered in the structure's order.", "With a least direct gap of only 1.18 eV in PBEsol, the Raman strengths are rough, and in our test a gap of 1.2 eV gave ZnO the wrong strongest line. They grow fast as a gap narrows, so any error in the gap shows in them, and a laser of 2.33 eV that is near the real gap, or above it, gives other strengths, by resonance.", "An imaginary frequency means that in r²SCAN+U the crystal would distort along that vibration. Moving the atoms along the vibration at 93i cm⁻¹ would lower the space group to Cmc2_1.", "An imaginary mode, B1u at 93i cm⁻¹, isn't Raman-active, and so isn't among the lines.", "Its harmonic spectrum, by frozen waves, has a mode of 93i cm⁻¹ at Γ, so the crystal may distort at 0 K, and all of this is for the undistorted structure.", "The remaining notes are on the crystal's structure and ground state.", "The crystal lies 21 meV per atom above another structure of this formula, one built by analogy in space group Cmc2_1."]}, "run_times": {"this_property": ["r²SCAN+U finite-difference Γ-point phonons with their ground state (24 atoms, 48 k-points, spin-polarised): 10 min on 16 vCPUs (Intel Xeon).", "PBEsol single point (24 atoms, 24 k-points, spin-polarised): 22 s on 4 vCPUs (Intel Xeon).", "PBEsol single point (24 atoms, 120 k-points, spin-polarised): 15 s on 16 vCPUs (Intel Xeon).", "PBEsol DFPT Raman tensors and χ⁽²⁾ with their ground state (24 atoms, 36 k-points, 4×4×4 k-mesh for the field's response in a reduced basis, spin-polarised): 34 min on 16 vCPUs (Intel Xeon).", "PBEsol single point with band energies, 2 runs (24 atoms, 120 k-points, spin-polarised): 27 s (bands at 21 k-points) and 35 s (bands at 84 k-points) on 16 vCPUs (Intel Xeon).", "Together these used 12 vCPU-hours."]}}